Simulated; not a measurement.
{"formula": "Li3Sc3TiSe8", "space_group": "R-3m", "property": "relaxed structure and formation energy", "method": {"name": "r²SCAN", "program": "dft", "known_error": "On compounds other than oxides and halides in our tests, it missed measured formation enthalpies by 0.06 eV per atom and volumes by 1.6% on average. Its competing phases and elements may have used any of our builds. Put on one zero, their energies agreed within 0.13 meV per atom in nine of ten, but about one magnetic run in fifty ended in another state."}, "notes": ["A learned potential took the relaxation's first steps, and DFT finished it. No distortion of lower symmetry was looked for, except any that an order of spins or orbitals brings, so the crystal may be unstable against one.", "The hull is built from a list of measured and predicted phases of these elements, in the same method. Most of those were relaxed by a learned potential and then loosely by DFT, which in a few left the potential's cell as it was.", "In our tests the cohesive energies of 22 transition metals missed by 0.4 eV per atom on average, and a compound carries its elements' errors in proportion.", "A label such as Se1 counts that element's sites, in the structure's order.", "Our list of phases has no other structure of this formula, so none was compared."], "structure": {"cell": {"a": 7.617, "c": 19.271}, "sites": [["Li", "9d", 0.5, 0, 0.5], ["Sc", "9e", 0.5, 0, 0], ["Ti", "3a", 0, 0, 0], ["Se", "6c", 0, 0, 0.2524], ["Se", "18h", 0.1606, 0.8394, 0.078]], "relaxed_in": "r²SCAN", "before_relaxation": {"source": "a calculated one from the Alexandria database", "space_group": "R-3m", "cell": {"a": 7.626, "c": 19.371}, "sites": [["Li", "9d", 0.5, 0, 0.5], ["Sc", "9e", 0.5, 0, 0], ["Ti", "3a", 0, 0, 0], ["Se", "6c", 0, 0, 0.2518], ["Se", "18h", 0.1607, 0.8393, 0.0784]]}}, "values": {"formation_energy_eV_per_atom": -1.709, "energy_above_hull_meV_per_atom": 15, "cohesive_energy_eV_per_atom": 4.49, "band_gap_eV": 0.8, "gap_is_direct": true, "least_direct_gap_eV": 0.8, "density_g_per_cm3": 4.3, "volume_Å3_per_atom": 21.52, "magnetic_order": "none", "dimensions_of_bonding": 3, "is_polar": false, "nearest_neighbours_Å": {"Ti–Se": 2.6, "Sc–Se": 2.7, "Li–Se": 2.75}, "neighbours": {"Li": "6 Se at 2.75 Å [LiSe₆ octahedron, angles 84 to 96°]", "Sc": "6 Se at 2.70 Å [ScSe₆ octahedron, angles 86 to 94°]", "Ti": "6 Se at 2.60 Å [TiSe₆ octahedron]", "Se1": "3 Sc at 2.70 Å and 3 Li at 2.75 Å", "Se2": "1 Ti at 2.60 Å, 2 Sc at 2.70 Å and 2 Li at 2.75 Å"}, "shortest_distances_of_other_pairs_Å": {"Li–Li": 3.81, "Sc–Sc": 3.81, "Sc–Ti": 3.81, "Li–Sc": 3.89, "Li–Ti": 3.89}, "lowest_mixture_of_other_formulas": [{"formula": "LiScSe2", "space_group": "R-3m", "share_of_atoms": 0.8, "formation_energy_eV_per_atom": -1.831, "structure_is_by_analogy": true}, {"formula": "TiSe2", "space_group": "P-3m1", "share_of_atoms": 0.2, "formation_energy_eV_per_atom": -1.297, "structure_is_from": "the Materials Project"}], "energy_above_that_mixture_meV_per_atom": 15}, "notes_on_the_results": {"notes": ["Through its 6 Se, Li shares edges with 4 Li, 4 Sc and 2 Ti, and corners with 6 Sc. Through its 6 Se, Sc shares edges with 4 Li, 4 Sc and 2 Ti, and corners with 6 Li. Through its 6 Se, Ti shares edges with 6 Li and 6 Sc.", "The formation energy is relative to bcc Li, hcp Sc (ferromagnetic in r²SCAN, unlike the real metal; the moments lower that metal by about 40 meV per Sc atom), ω-Ti (lower in r²SCAN than its usual form) and trigonal Se.", "No moments survive from a start with parallel spins.", "The band gap is direct, at Γ.", "At its size, the gap in r²SCAN is typically 20 to 40% too narrow, by our tests, and can be under half the real one."]}, "run_times": {"relaxation_and_ground_state": ["The learned potential PET-MAD, first guess at the structure, which DFT may not use (15 atoms): 11 s on 4 vCPUs (Intel Xeon).", "r²SCAN single point, 3 runs (15 atoms): from 20 s (128 k-points) to 29 s (5×5×5 k-mesh) on 4 vCPUs (Intel Xeon), summing to 70 s.", "r²SCAN relaxation (15 atoms, 4×4×4 k-mesh, 5 steps): 8 s on 16 vCPUs (Intel Xeon).", "r²SCAN single point with band energies (15 atoms, 4×4×4 k-mesh, bands at 60 k-points): 13 s on 16 vCPUs (Intel Xeon).", "r²SCAN single point with band energies (15 atoms, 4×4×4 k-mesh, bands at 3 k-points): 18 s on 4 vCPUs (Intel Xeon).", "Together these used 12 vCPU-minutes."]}}